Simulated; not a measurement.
{"formula": "Lu2CuB4O10", "space_group": "P2_1/c", "property": "magnetic ground state among collinear orders", "method": {"name": "r²SCAN", "program": "dft", "known_error": "On insulators without a U in our tests, it told rightly whether a magnet has a net moment or is an antiferromagnet in 124 of 135, missed measured ordered moments by 0.4 μB on average, and gave an order to 9 of 22 that really have none. Its competing phases and elements may have used one too. Put on one zero, their energies agreed within 0.13 meV per atom in nine of ten, but about one magnetic run in fifty ended in another state."}, "notes": ["The moments are spins alone, and a site's is that within a sphere whose radius is about 0.4 of its atom's shortest bond.", "A label such as O1 counts that element's sites, in the structure's order."], "caution": "Some of these results are doubtful; see the notes after them.", "values": {"magnetic_order": "ferromagnetic", "kind_of_order_is_decided_in_this_method": false, "net_moment_μB_per_formula_unit": 1.0, "magnetisation_T": 0.078, "site_moments_μB": {"Cu": 0.68, "O1": 0.06, "O3": 0.06}, "list_of_orders": [{"order": "spins opposed in none of the Cu–Cu pairs at 4.52 Å, all at 5.85 Å and none at 7.18 Å", "energy_meV_per_magnetic_atom": 0.0}, {"order": "parallel spins", "energy_meV_per_magnetic_atom": 0}, {"order": "spins opposed in none of the Cu–Cu pairs at 4.52 Å, half at 5.85 Å and none at 7.18 Å", "energy_meV_per_magnetic_atom": 0.0}, {"order": "spins opposed in none of the Cu–Cu pairs at 4.52 Å, half at 5.85 Å and all at 7.18 Å", "energy_meV_per_magnetic_atom": 0.0}, {"order": "spins opposed in all of the Cu–Cu pairs at 4.52 Å, all at 5.85 Å and none at 7.18 Å", "energy_meV_per_magnetic_atom": 0.4}]}, "structure": {"cell": {"a": 4.525, "b": 7.176, "c": 9.25, "beta": 89.8}, "sites": [["Lu", "4e", 0.0023, 0.1029, 0.3352], ["Cu", "2a", 0, 0, 0], ["B", "4e", 0.4632, 0.7307, 0.9201], ["B", "4e", 0.4695, 0.0974, 0.8368], ["O", "4e", 0.214, 0.5898, 0.6663], ["O", "4e", 0.2312, 0.6088, 0.9597], ["O", "4e", 0.3215, 0.5897, 0.3612], ["O", "4e", 0.3374, 0.164, 0.6984], ["O", "4e", 0.3537, 0.2214, 0.9519]], "relaxed_in": "r²SCAN", "starting_structure": "a measured one from the Crystallography Open Database"}, "ground_state": {"method": "r²SCAN", "program": "dft", "energy_above_hull_meV_per_atom": 0}, "notes_on_the_results": {"notes": ["By their coarse meshes of k-points, the list's energies can be several meV off.", "The lowest orders that were compared lie within 1 meV per magnetic atom of each other, so in this method the crystal would order only below about 10 K, if at all, unless other pairs of spins couple more strongly.", "The magnetic order is undecided, since the lowest states are too close to rank with confidence. One of them has opposed spins and no net moment, and the values are for another.", "This is the lowest state found from nine collinear starts. The list's distances and energies, per Cu, are from rougher runs with fewer k-points, on the structure relaxed from parallel spins. With the full k-points, and relaxed only where that promised a gain, the best other state lies within 0.1 meV per Cu of it. The list leaves out further states, from +0.4 up.", "Without a U, the gap in r²SCAN of a compound with moments on an open d shell can be several times too narrow."]}}